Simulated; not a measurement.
{"formula": "PbTcCl6", "space_group": "C2/m", "property": "magnetic ordering temperature, exchange couplings and magnons", "method": {"name": "r²SCAN+rVV10 fit to collinear orders' energies, with a classical Monte Carlo", "program": "The DFT code and UppASD 6.0.2", "known_error": "On insulators in our tests, it came within a quarter of the measured ordering temperature for 8 of 17, and was mostly too high."}, "notes": ["The couplings are from the energies of collinear orders, with the relaxed crystal held. 18 runs were made, in cells of up to 32 atoms. The k-meshes have 12 to 24 points.", "The magnons are from linear spin-wave theory without anisotropy.", "The Curie–Weiss temperature is much rougher than an ordering temperature, and can have the wrong sign where couplings compete.", "A coupling's neighbours are the number of such pairs that an atom of its first site has, on average.", "With the same couplings, quantum spins S would have mean-field and Curie–Weiss temperatures (S + 1)/S times as large as these classical ones.", "The values leave out spin–orbit coupling.", "The remaining notes are on the crystal's structure and ground state.", "Without a U, the gap in r²SCAN+rVV10 of a compound with moments on an open d shell can be several times too narrow.", "r²SCAN+rVV10 can choose the wrong magnetic order, or give one to a crystal that really has none."], "values": {"neel_temperature_K": 37, "mean_field_temperature_K": 52, "curie_weiss_temperature_K": -58, "model_keeps_the_order": true, "magnon_bandwidth_meV": 9.2, "fastest_magnon_speed_km_per_s": 6.8, "slowest_magnon_speed_km_per_s": 3.2, "mean_spins_with_what_they_induce_μB": {"Tc": 3.0}, "chief_couplings": [{"pair": "Tc–Tc", "distance_Å": 6.0, "neighbours": 4, "spins": "opposed", "J_meV": -2.21}, {"pair": "Tc–Tc", "distance_Å": 7.31, "neighbours": 2, "spins": "opposed", "J_meV": -2.68}, {"pair": "Tc–Tc", "distance_Å": 7.59, "neighbours": 2, "spins": "opposed", "J_meV": -0.02}, {"pair": "Tc–Tc", "distance_Å": 7.78, "neighbours": 4, "spins": "parallel", "J_meV": -0.14}, {"pair": "Tc–Tc", "distance_Å": 7.89, "neighbours": 2, "spins": "parallel", "J_meV": -0.11}, {"pair": "Tc–Tc", "distance_Å": 9.05, "neighbours": 2, "spins": "parallel", "J_meV": -0.04}]}, "structure": {"cell": {"a": 7.887, "b": 9.045, "c": 7.314, "beta": 120.19}, "sites": [["Pb", "2a", 0, 0, 0], ["Tc", "2c", 0, 0, 0.5], ["Cl", "4i", 0.2775, 0, 0.4608], ["Cl", "8j", 0.1389, 0.182, 0.7675]], "relaxed_in": "r²SCAN+rVV10", "starting_structure": "a calculated one from the Alexandria database"}, "ground_state": {"method": "r²SCAN+rVV10", "program": "dft", "energy_above_hull_meV_per_atom": 46, "magnetic_order": "antiferromagnetic"}, "notes_on_the_results": {"notes": ["They are fitted to E = −Σ J e·e over pairs of unit vectors, so a positive J favours parallel spins. There are 6 couplings, out to 9.0 Å, which take in those of longer bonds. The fit misses the energies by 0.02 meV per spin, where those energies span 14 meV per spin.", "All of one atom's couplings add up to: Tc +13.4 meV. In such a sum each counts as positive where it favours this order. In the model, parallel spins lie 14 meV per spin above this order, with the structure held.", "In the model this order is stable against every small turn, so no spiral, canting or other order lies lower."]}, "run_times": {"this_property": ["r²SCAN+rVV10 single point, 18 runs (spin-polarised): from 7 s (16 atoms, 24 k-points) to 35 s (32 atoms, 12 k-points) on 16 vCPUs (Intel Xeon), summing to 4.9 min.", "UppASD, classical Heisenberg Monte Carlo temperature scan with the model's ground state and spin waves (2 spins and 16 couplings per cell, supercells of some thousands of spins): 19 s on 16 vCPUs (AMD EPYC).", "Together these used 84 vCPU-minutes."]}}